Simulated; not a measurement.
{"formula": "RhP3O9", "space_group": "P-1", "property": "relaxed structure and formation energy", "method": {"name": "r²SCAN", "program": "dft", "known_error": "On oxides and halides in our tests, it missed measured formation enthalpies by 0.07 eV per atom and volumes by 1% on average. Its competing phases and elements may have used any of our builds. Put on one zero, their energies agreed within 0.13 meV per atom in nine of ten, but about one magnetic run in fifty ended in another state."}, "notes": ["A learned potential took the relaxation's first steps, and DFT finished it. No distortion of lower symmetry was looked for, except any that an order of spins or orbitals brings, so the crystal may be unstable against one.", "The hull is built from a list of measured and predicted phases of these elements, in the same method. Most of those were relaxed by a learned potential and then loosely by DFT, which in a few left the potential's cell as it was.", "In our tests the cohesive energies of 22 transition metals missed by 0.4 eV per atom on average, and a compound carries its elements' errors in proportion.", "A label such as Rh1 counts that element's sites, in the structure's order.", "The formation energy is relative to fcc Rh, black P (measured enthalpies usually start from red P or else from white P, which lies higher) and O₂ molecules.", "In our tests on compounds of Rh, Ir, Pd, Pt or Au with oxygen or a halogen, the gap in r²SCAN was typically 30 to 50% narrower than HSE06's, which may itself be too wide."], "values": {"formation_energy_eV_per_atom": -2.007, "energy_above_hull_meV_per_atom": 0, "cohesive_energy_eV_per_atom": 5.17, "band_gap_eV": 2.44, "gap_is_direct": false, "least_direct_gap_eV": 2.47, "density_g_per_cm3": 3.13, "volume_Å3_per_atom": 13.85, "magnetic_order": "none", "dimensions_of_bonding": 3, "is_polar": false, "nearest_neighbours_Å": {"P–O": 1.49, "Rh–O": 2.02}, "neighbours": {"Rh1 and Rh2": "6 O at 2.02 to 2.03 Å [RhO₆ octahedron, angles 85 to 95°]", "P1, P2 and P3": "4 O at 1.49 to 1.60 Å", "O1, O2, O3, O4, O5 and O6": "1 P at 1.49 to 1.50 Å and 1 Rh at 2.02 to 2.03 Å (P–O–Rh 123 to 131°)", "O7, O8 and O9": "2 P at 1.58 to 1.60 Å (132 to 137° apart)"}, "lowest_mixture_of_other_formulas": [{"formula": "P2O5", "space_group": "Pnma", "share_of_atoms": 0.538, "formation_energy_eV_per_atom": -2.118, "structure_is_from": "the Materials Project"}, {"formula": "RhPO4", "space_group": "Imma", "share_of_atoms": 0.462, "formation_energy_eV_per_atom": -1.72, "structure_is_from": "the Materials Project"}], "energy_above_that_mixture_meV_per_atom": -73}, "structure": {"cell": {"a": 4.998, "b": 7.057, "c": 10.336, "alpha": 98.31, "beta": 92.12, "gamma": 92.09}, "sites": [["Rh", "1a", 0, 0, 0], ["Rh", "1g", 0, 0.5, 0.5], ["P", "2i", 0.2358, 0.3063, 0.2311], ["P", "2i", 0.4762, 0.047, 0.8203], ["P", "2i", 0.4998, 0.3377, 0.6419], ["O", "2i", 0.0843, 0.2941, 0.352], ["O", "2i", 0.0901, 0.2646, 0.1006], ["O", "2i", 0.186, 0.0776, 0.8435], ["O", "2i", 0.2034, 0.3573, 0.6262], ["O", "2i", 0.3296, 0.8811, 0.068], ["O", "2i", 0.337, 0.6582, 0.4763], ["O", "2i", 0.3807, 0.5115, 0.2372], ["O", "2i", 0.452, 0.8583, 0.3055], ["O", "2i", 0.4858, 0.1716, 0.2333]], "relaxed_in": "r²SCAN", "before_relaxation": {"source": "a guess, made by putting other elements into another crystal's structure, and relaxing or resizing it with learned potentials", "space_group": "P-1", "cell": {"a": 5.022, "b": 7.02, "c": 10.35, "alpha": 98.39, "beta": 92.24, "gamma": 92.48}, "sites": [["Rh", "1a", 0, 0, 0], ["Rh", "1g", 0, 0.5, 0.5], ["P", "2i", 0.2364, 0.3052, 0.2322], ["P", "2i", 0.4755, 0.0469, 0.8204], ["P", "2i", 0.4974, 0.3375, 0.6407], ["O", "2i", 0.0866, 0.2908, 0.3529], ["O", "2i", 0.0901, 0.2645, 0.1019], ["O", "2i", 0.1876, 0.0775, 0.8448], ["O", "2i", 0.2028, 0.359, 0.6267], ["O", "2i", 0.3279, 0.8805, 0.0691], ["O", "2i", 0.3414, 0.6584, 0.4776], ["O", "2i", 0.3785, 0.5128, 0.2384], ["O", "2i", 0.457, 0.8601, 0.3069], ["O", "2i", 0.4884, 0.1734, 0.233]]}}, "notes_on_the_results": {"notes": ["Through its 6 O, each Rh shares corners with 6 P. Through its 4 O, each P shares corners with 2 Rh and 2 P (P–O–P 132 to 137°).", "Another structure of this formula, one from the Materials Project in space group Cc, lies 8 meV per atom above the crystal.", "The relaxed crystal is itself among the listed phases, one built by analogy with a form of IrP₃O₉.", "No moments survive from a start with parallel spins.", "The band gap is indirect, from the zone-boundary point k = (0.5, −0.5, 0.5) to the zone-boundary point k = (0, 0.5, −0.5). The least direct gap lies at the zone-boundary point k = (0, 0.5, −0.5). Here k is in the reciprocal axes of the conventional cell."]}, "run_times": {"relaxation_and_ground_state": ["The learned potential PET-MAD, first guess at the structure, which DFT may not use (26 atoms): 18 s on 4 vCPUs (AMD EPYC).", "r²SCAN single point, 2 runs (26 atoms): 11 s (30 k-points, spin-polarised) and 16 s (120 k-points) on 16 vCPUs (AMD EPYC).", "r²SCAN relaxation (26 atoms, 30 k-points, 6 steps): 14 s on 16 vCPUs (AMD EPYC).", "r²SCAN single point with band energies, 2 runs (26 atoms, 30 k-points): 15 s (bands at 46 k-points) and 22 s (bands at 132 k-points) on 16 vCPUs (AMD EPYC).", "Together these used 22 vCPU-minutes."]}}